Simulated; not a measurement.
{"formula": "Tm2Te5O13", "space_group": "P-1", "property": "one free layer's structure and bands, and the energy to peel it off the crystal", "method": {"name": "r²SCAN+rVV10, with HSE06 for the gap that is marked so", "program": "our DFT code", "known_error": "In our tests its exfoliation energies lay within the wide scatter of measurements for three crystals and 35% under the one measurement for a fourth, the gaps of 11 monolayers were on average a fifth narrower than tunnelling spectra give on a substrate (which itself narrows them), and the ionisation energies of three dichalcogenides were within 0.15 eV of the usual values on a substrate, so that with the narrow gaps their affinities came out 0.4 to 0.6 eV too large, while wide-gap BN's ionisation energy was 1.5 eV too small. Those tests were all without HSE06."}, "notes": ["Here k is in the reciprocal vectors of the layer's cell.", "The band edges leave out the 4f levels of Tm, which may really lie in the gap and set the ionisation energy or the affinity.", "The layer's values leave out spin–orbit coupling, which can narrow a gap by several tenths of an eV, and move its edges, where they have Te states.", "The shortest contact between the crystal's layers is Te–O.", "The layer was relaxed with about 14 Å of vacuum between its images, keeping its symmetry, and wasn't tested for distortions or unstable vibrations. Its cell is converged to about 0.3% by its stress, with any steps made between relaxations in fixed cells.", "The space group and the ground state are the bulk crystal's, as are the sizes of the errors in the later notes, though their warnings about the method hold for the layer too.", "The remaining notes are on the crystal's structure and ground state.", "Tm is calculated as trivalent, with its 4f electrons held in the core, so their moment and levels are left out. Its PAW file is pslibrary's, regenerated with an added f projector that was set by agreement with VASP.", "Tm's empty 4f level may really lie below the conduction band, and narrow the gap.", "The gap in r²SCAN+rVV10 is usually too narrow, unless a real 4f level lies inside it.", "The ground state's values with spin–orbit coupling are our DFT code's without it, plus the changes that VASP finds in r²SCAN, since our DFT code can't add it with our PAW files that hold 4f electrons in the core."], "caution": "Some of these results are doubtful; see the notes after them.", "values": {"exfoliation_energy_meV_per_Å2": 49.2, "exfoliation_energy_meV_per_atom": 69, "layer_band_gap_eV": 3.57, "layer_gap_is_direct": null, "layer_least_direct_gap_eV": 3.62, "layer_least_direct_gap_at": "k = (0.5, 0)", "layer_band_gap_hse06_eV": 4.36, "layer_ionisation_energy_eV": 5.8, "layer_electron_affinity_eV": 2.23, "layer_magnetic_order_without_4f_moments": "none", "layer_thickness_between_outermost_nuclei_Å": 10.71, "layer_strain_when_freed_percent": {"least": -0.2, "greatest": 0.5}, "layer_spacing_in_the_crystal_Å": 10.4, "shortest_contact_between_layers_Å": 2.68}, "structure": {"free_layer": {"layer_group_in_its_standard_setting": "p-1", "cell": {"a": 6.864, "b": 8.527, "gamma": 104.92}, "columns": ["element", "x", "y", "height_Å"], "atoms": [["Tm", 0.0238, 0.7632, -2.525], ["Tm", 0.5648, 0.9634, -1.907], ["Tm", 0.4352, 0.0366, 1.907], ["Tm", 0.9762, 0.2368, 2.525], ["Te", 0.7629, 0.8739, -5.353], ["Te", 0.8754, 0.2991, -3.733], ["Te", 0.4636, 0.585, -3.116], ["Te", 0.1369, 0.1479, -1.091], ["Te", 0.7121, 0.3798, -0.289], ["Te", 0.2879, 0.6202, 0.289], ["Te", 0.8631, 0.8521, 1.091], ["Te", 0.5364, 0.415, 3.116], ["Te", 0.1246, 0.7009, 3.733], ["Te", 0.2371, 0.1261, 5.353], ["O", 0.5791, 0.6725, -5.012], ["O", 0.9926, 0.8454, -4.562], ["O", 0.6882, 0.0026, -4.038], ["O", 0.9592, 0.5115, -3.152], ["O", 0.3373, 0.7534, -2.98], ["O", 0.0875, 0.2259, -2.924], ["O", 0.6836, 0.2312, -2.39], ["O", 0.6925, 0.72, -2.31], ["O", 0.2531, 0.9983, -1.93], ["O", 0.3579, 0.5076, -1.261], ["O", 0.8836, 0.9885, -1.092], ["O", 0.0628, 0.6804, -0.409], ["O", 0.4692, 0.8265, -0.002], ["O", 0.5308, 0.1735, 0.002], ["O", 0.9372, 0.3196, 0.409], ["O", 0.1164, 0.0115, 1.092], ["O", 0.6421, 0.4924, 1.261], ["O", 0.7469, 0.0017, 1.93], ["O", 0.3075, 0.28, 2.31], ["O", 0.3164, 0.7688, 2.39], ["O", 0.9125, 0.7741, 2.924], ["O", 0.6627, 0.2466, 2.98], ["O", 0.0408, 0.4885, 3.152], ["O", 0.3118, 0.9974, 4.038], ["O", 0.0074, 0.1546, 4.562], ["O", 0.4209, 0.3275, 5.012]], "relaxed_in": "r²SCAN+rVV10"}, "bulk_crystal": {"cell": {"a": 6.841, "b": 8.54, "c": 10.423, "alpha": 88.52, "beta": 86.6, "gamma": 74.87}, "sites": [["Tm", "2i", 0.0011, 0.2631, 0.2625], ["Tm", "2i", 0.4484, 0.4698, 0.3195], ["Te", "2i", 0.1272, 0.3481, 0.6048], ["Te", "2i", 0.1579, 0.8053, 0.1358], ["Te", "2i", 0.2724, 0.3962, 0.981], ["Te", "2i", 0.2915, 0.8803, 0.4704], ["Te", "2i", 0.4357, 0.9051, 0.8029], ["O", "2i", 0.0421, 0.3511, 0.065], ["O", "2i", 0.0579, 0.82, 0.5354], ["O", "2i", 0.0638, 0.2682, 0.7803], ["O", "2i", 0.0649, 0.0179, 0.1939], ["O", "2i", 0.1261, 0.4915, 0.3962], ["O", "2i", 0.2347, 0.4993, 0.6841], ["O", "2i", 0.3119, 0.7351, 0.7901], ["O", "2i", 0.3288, 0.2259, 0.2783], ["O", "2i", 0.3357, 0.7379, 0.2692], ["O", "2i", 0.337, 0.5132, 0.1156], ["O", "2i", 0.3442, 0.9851, 0.6232], ["O", "2i", 0.4592, 0.1919, 0.0172], ["O", "2i", 0.4675, 0.6715, 0.4984]], "relaxed_in": "r²SCAN+rVV10", "starting_structure": "a measured one from the Crystallography Open Database"}}, "ground_state": {"method": "r²SCAN+rVV10", "program": "our DFT code", "energy_above_hull_meV_per_atom": 3, "magnetic_order_without_4f_moments": "none"}, "notes_on_the_results": {"notes": ["The layer's gap comes out indirect, with its valence top at k = (0.5, 0) and its conduction bottom at a point near k = (0.07, −0.25), but by under 0.1 eV, too little for the method to settle.", "In HSE06, by our DFT code, at the same positions and without spin–orbit coupling, the layer's gap is 4.36 eV, direct or nearly so. The crystal's gap in HSE06 is 4.16 eV."]}, "run_times": {"this_property": ["Our DFT code, r²SCAN+rVV10 single point, 11 runs (40 atoms): from 16 s to 37 s (both of those: 36 k-points) on 16 vCPUs, summing to 4.1 min.", "Our DFT code, r²SCAN+rVV10 relaxation in a fixed cell, 5 runs (40 atoms, 12 k-points, cell with vacuum): from 35 s (10 steps) to 65 s (9 steps) on 16 vCPUs, summing to 4.2 min.", "Our DFT code, r²SCAN+rVV10 single point with band energies, 3 runs (40 atoms, 12 k-points, cell with vacuum): from 33 s (bands at 15 k-points) to 84 s (bands at 55 k-points) on 16 vCPUs (AMD EPYC), summing to 3.3 min.", "Our DFT code, HSE06 single point with band energies (40 atoms, 6 k-points, bands at 2 k-points, cell with vacuum): 27 min on 32 vCPUs (Intel Xeon).", "Our DFT code, HSE06 single point with band energies (40 atoms, 12 k-points, bands at 5 k-points): 8.9 min on 16 vCPUs (AMD EPYC).", "Together these used 20 vCPU-hours."]}}